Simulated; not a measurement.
{"property": "migration barrier of a dopant or an impurity", "host": "Al", "host_structure": "fcc", "guest": "Au", "defect": "Au on a site of Al, paired with a vacancy of Al", "definition": "The highest point of the lowest path that was found on which the guest can travel without end in at least one direction, counted from the defect's lowest form (a form is a relaxed local minimum). As for diffusion in equilibrium, the path needn't pass through that form, though a guest that starts there has to get out of it first. Only paths on which the vacancy stays within 4.0 Å of the guest's site count, so the path has any way that the vacancy needs round the guest as well as their exchange. It leaves out the energy to form the vacancy.", "method": "Plane-wave PAW DFT in our DFT code, on the host's r²SCAN lattice, with the supercell fixed and all atoms free. Forms were relaxed from many starts and joined by climbing-image elastic bands, in r²SCAN at 420 eV, in 108 sites with 3×3×3 k-points. In all it took 7 relaxations and 8 bands in r²SCAN. r²SCAN's barrier is from single points on the deciding structures, at 520 eV with 6×6×6 k-points. It has no spin polarisation. There is no zero-point, thermal, spin–orbit or added dispersion term.", "known_errors": "r²SCAN missed 10 measured activation energies of solutes in Cu and Al by 0.23 eV on average (at worst 0.56 too low). No other host was checked. The search can miss a lower form or path. A second one, with other random starts and twice the effort, moved 3 of 97 barriers by over 0.1 eV. VASP, on the same structures, came within 0.02 eV of 18 r²SCAN barriers of closed-shell defects in hosts with a gap, on average, and 0.11 at worst.", "migration_barrier_eV": {"r2SCAN": 0.71}, "r2SCAN_barrier_is_for_travel": "in all three dimensions", "highest_hop_in_which_the_guest_moves": {"top_over_the_lowest_form_eV": {"r2SCAN": 0.58}, "top_over_its_own_lower_end_in_r2SCAN_as_relaxed_eV": 0.58}, "diffusion_by_thermal_vacancies": {"about": "The activation energy is the formation energy, less the binding (positive if they attract), plus the migration barrier, all in r²SCAN.", "r2SCAN_vacancy_formation_eV": 0.79, "r2SCAN_binding_of_the_lowest_pair_eV": 0.21, "r2SCAN_activation_energy_eV": 1.29}, "directions": {"about": "These are r²SCAN's as relaxed, and those by extent count from form A. Directions and planes are in the conventional cell, and stand for their equivalents, which together may span more dimensions than one path does. All but the lowest had a lighter search, and so are upper bounds.", "r2SCAN_barriers_by_extent_of_travel_eV": {"in all three dimensions": 0.72}}, "path": {"about": "Structures and energies here are r²SCAN's as relaxed, before the final single points, and energies count from form A. A letter stands for all of a form's copies by symmetry, and a hop may be taken either way. Up to five of the lowest forms are listed, with those on the path. Other atoms than those named may lie well off their sites.", "forms": {"A": {"r2SCAN_energy_eV": 0.0, "is": "Au on a site of Al, with a site of Al empty 2.8 Å from its own. Nearest to the guest are 11 Al at 2.76 to 2.89 Å."}, "B": {"r2SCAN_energy_eV": 0.23, "is": "Au on a site of Al, with a site of Al empty 4.0 Å from its own. Nearest to the guest are 12 Al at 2.81 to 2.86 Å."}}, "hops": [{"hop": 1, "between": ["A", "A"], "largest_moves": "Al by 2.7 Å", "r2SCAN_energies_along_it_eV": [0.0, 0.15, 0.57, 0.72, 0.69, 0.38, 0.15, 0.0], "is_the_highest": true}, {"hop": 2, "between": ["A", "A"], "largest_moves": "Au by 2.7 Å", "r2SCAN_energies_along_it_eV": [0.0, 0.12, 0.37, 0.58, 0.55, 0.37, 0.12, 0.0]}], "a_sequence_of_hops_that_repeats": [1, 2], "at_the_highest_saddle": "Nearest to the guest are 1 Al at 2.55 Å and 10 Al at 2.75 to 3.00 Å."}, "r2SCAN_as_relaxed_by_sites_in_the_supercell_eV": {"108": 0.72}, "structures": {"about": "The cells are the host's r²SCAN ones. The atoms are those within 4.5 Å of the guest, in Å from it, as r²SCAN relaxed them. The saddle needn't lie beside the lowest form.", "space_group": "Fm-3m (225)", "conventional_cell_ang": [[3.992, 0.0, 0.0], [0.0, 3.992, 0.0], [0.0, 0.0, 3.992]], "supercell_ang": [[0.0, 0.0, 11.975], [11.975, 0.0, 0.0], [0.0, 11.975, 0.0]], "lowest_form": ["Au 0.00 0.00 0.00", "Al 0.00 1.96 1.94", "Al 1.96 -0.01 1.94", "Al 0.00 1.96 -1.95", "Al 1.96 -0.01 -1.95", "Al -2.04 1.96 0.00", "Al 1.97 -2.04 0.00", "Al -2.03 -0.04 2.00", "Al -0.04 -2.04 2.00", "Al -2.03 -0.04 -2.00", "Al -0.04 -2.04 -2.00", "Al -2.04 -2.04 0.00", "Al -0.02 3.96 0.00", "Al 3.96 -0.02 0.00", "Al -0.03 -0.03 3.99", "Al -0.03 -0.03 -4.00", "Al -4.03 -0.04 0.00", "Al -0.04 -4.04 0.00"], "highest_saddle": ["Au 0.00 0.00 0.00", "Al 1.06 2.06 1.06", "Al -1.96 -1.93 0.06", "Al 0.06 -1.93 -1.96", "Al -1.95 0.10 -1.95", "Al -1.90 0.11 2.06", "Al 2.06 0.11 -1.90", "Al -1.88 2.11 0.09", "Al 0.09 2.11 -1.88", "Al 0.06 -1.93 2.07", "Al 2.07 -1.93 0.06", "Al 2.12 -0.05 2.12", "Al 0.06 -3.92 0.06", "Al -3.94 0.10 0.07", "Al 0.07 0.10 -3.94", "Al 0.06 0.09 4.04", "Al 4.04 0.09 0.06", "Al 0.03 4.21 0.03"]}, "warnings_in_any_run_including_those_set_aside": {"cutoff_below_recommended": "The cutoff of 420 eV is below the recommended 500 eV."}, "run_times": ["a stretch of the search, which is many r²SCAN relaxations and elastic bands, in our DFT code (107 atoms): 4,116 s on 16 vCPUs (AMD EPYC).", "r²SCAN single point, at the higher cutoff and on the finer mesh, in our DFT code, 4 runs (107 atoms): 376 to 425 s each on 16 vCPUs (AMD EPYC).", "r²SCAN relaxation and single point of a cell without the pair, in our DFT code, 3 runs (107 to 108 atoms): 496 to 530 s each on 16 vCPUs (AMD EPYC)."]}